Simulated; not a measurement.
{"formula": "MgAuF6", "space_group": "C2/c", "property": "relaxed structure and formation energy", "method": {"name": "r²SCAN", "program": "our DFT code", "known_error": "On oxides and halides in our tests, it missed measured formation enthalpies by 0.07 eV per atom and volumes by 1% on average. Its competing phases and elements may have used any of our builds. Put on one zero, their energies agreed within 0.13 meV per atom in nine of ten, but about one magnetic run in fifty ended in another state."}, "notes": ["A learned potential took the relaxation's first steps, and DFT finished it. No distortion of lower symmetry was looked for, except any that an order of spins or orbitals brings, so the crystal may be unstable against one.", "The values with spin–orbit coupling rest on a further run, with no atom moved and the spins started along c. All the others leave it out. In our tests on six compounds, our DFT code and VASP differed by 0.01 eV per atom on average in the coupling's effect on the formation energy.", "The hull is built from a list of measured and predicted phases of these elements, in the same method. Most of those were relaxed by a learned potential and then loosely by DFT, which in a few left the potential's cell as it was.", "In our tests the cohesive energies of 22 transition metals missed by 0.4 eV per atom on average, and a compound carries its elements' errors in proportion.", "A label such as F1 counts that element's sites, in the structure's order.", "The formation energy is relative to hcp Mg, fcc Au and F₂ molecules.", "Our list of phases has no other structure of this formula, so none was compared.", "r²SCAN can choose the wrong magnetic order, or give one to a crystal that really has none."], "caution": "Some of these results are doubtful; see the notes after them.", "values": {"formation_energy_eV_per_atom": -2.049, "energy_above_hull_meV_per_atom": 72, "cohesive_energy_eV_per_atom": 3.35, "band_gap_eV": 1.05, "gap_is_direct": false, "least_direct_gap_eV": 1.1, "density_g_per_cm3": 5.59, "volume_Å3_per_atom": 12.46, "magnetic_order": "antiferromagnetic", "kind_of_order_is_decided_in_this_method": true, "net_moment_μB_per_formula_unit": 0.0, "formation_energy_with_spin_orbit_eV_per_atom": -2.075, "band_gap_with_spin_orbit_eV": 1.01, "dimensions_of_bonding": 3, "is_polar": false, "nearest_neighbours_Å": {"Mg–F": 1.93, "Au–F": 1.94}, "neighbours": {"Mg": "6 F (2 at 1.93, 2 at 2.03 and 2 at 2.04 Å) [MgF₆ octahedron]", "Au": "6 F (4 at 1.94 and 2 at 2.14 Å)", "F1": "1 Au at 1.94 Å and 1 Mg at 2.03 Å", "F2": "1 Au at 1.94 Å and 1 Mg at 2.04 Å", "F3": "1 Mg at 1.93 Å and 1 Au at 2.14 Å"}, "shortest_distances_of_other_pairs_Å": {"Mg–Au": 3.66}, "lowest_mixture_of_other_formulas": [{"formula": "MgAu2F12", "space_group": "C2/c", "share_of_atoms": 0.469, "formation_energy_eV_per_atom": -1.585, "structure_is_by_analogy": true}, {"formula": "MgAu2F8", "space_group": "P2_1/c", "share_of_atoms": 0.344, "formation_energy_eV_per_atom": -1.918, "structure_is_from": "the Materials Project"}, {"formula": "MgF2", "space_group": "P4_2/mnm", "share_of_atoms": 0.188, "formation_energy_eV_per_atom": -3.835, "structure_is_from": "the Materials Project"}], "energy_above_that_mixture_meV_per_atom": 72}, "structure": {"cell": {"a": 4.888, "b": 8.642, "c": 9.437, "beta": 90.93}, "sites": [["Mg", "4e", 0, 0.3241, 0.25], ["Au", "4a", 0, 0, 0], ["F", "8f", 0.1579, 0.1549, 0.3762], ["F", "8f", 0.177, 0.4863, 0.3783], ["F", "8f", 0.1836, 0.1723, 0.8692]], "relaxed_in": "r²SCAN", "before_relaxation": {"source": "a calculated one from the Alexandria database", "space_group": "P-31c", "cell": {"a": 5.059, "c": 9.486}, "sites": [["Mg", "2c", "1/3", "2/3", 0.25], ["Au", "2b", 0, 0, 0], ["F", "12i", 0.015, 0.3351, 0.1258]]}}, "notes_on_the_results": {"notes": ["The crystal's relaxation began in space group P-31c with 16 atoms in the primitive cell, and didn't keep that symmetry.", "Through its 6 F, Mg shares corners with 6 Au. Through its 6 F, Au shares corners with 6 Mg.", "The starting structure's symmetry leaves electrons in a partly filled degenerate level, so strains that split it were tried too, and led to this state.", "The band gap is indirect, from the zone-boundary point k = (0.5, 0.5, −0.5) to the zone-boundary point k = (0.5, 0.5, 0). The least direct gap lies at a point near k = (0.58, 0.23, −0.16). Here k is in the reciprocal axes of the conventional cell.", "Without a U, the gap in r²SCAN of a compound with moments on an open d shell can be several times too narrow."]}, "run_times": {"relaxation_and_ground_state": ["The learned potential PET-MAD, first guess at the structure, which DFT may not use (16 atoms): 15 s on 4 vCPUs (AMD EPYC).", "Our DFT code, r²SCAN single point, 9 runs (16 atoms): from 8 s (75 k-points, spin-polarised) to 18 s (192 k-points, spin-polarised, light settings) on 4 vCPUs (AMD EPYC), summing to 1.9 min.", "Our DFT code, r²SCAN single point, 19 runs (spin-polarised): from 5 s (16 atoms, 60 k-points, light settings) to 42 s (64 atoms, 48 k-points, light settings) on 16 vCPUs (AMD EPYC), summing to 4.7 min.", "Our DFT code, r²SCAN relaxation, 3 runs (16 atoms, spin-polarised): from 13 s (256 k-points, 6 steps) to 67 s (240 k-points, 15 steps) on 16 vCPUs (AMD EPYC), summing to 2.1 min.", "Our DFT code, r²SCAN single point with band energies, 4 runs (16 atoms, spin-polarised): from 6 s (32 k-points, bands at 19 k-points) to 25 s (240 k-points, bands at 182 k-points) on 16 vCPUs, summing to 65 s.", "Our DFT code, r²SCAN+SOC single point with band energies (16 atoms, 32 k-points, bands at 19 k-points): 14 s on 16 vCPUs (AMD EPYC).", "Together these used 2.3 vCPU-hours."]}}